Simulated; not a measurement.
{"formula": "Mg14AlSn", "space_group": "Amm2", "property": "Mössbauer parameters", "of": {"nucleus": "119Sn"}, "method": {"name": "r²SCAN", "program": "dft", "known_error": "In our tests its isomer shifts missed 27 measured ones by 0.12 mm/s on average, and its splittings were typically a quarter off, and too large for tin(II)."}, "notes": ["The parameters are for atoms at rest. Velocities are for the γ ray of 23.87 keV. The splitting has the sign of eQVzz, for the excited level's tabulated quadrupole moment Q of −132 mb (Stone, IAEA, INDC(NDS)-0833, 2021).", "The isomer shift is against CaSnO₃ or SnO₂, from the density at the nucleus by a straight line that is fitted to the measured shifts of 27 sites. How well it ranks similar crystals hasn't been tested.", "Spin–orbit coupling is left out, which can move the gradients at and beside Sn. In our tests it moved some heavy elements' by next to nothing, and Bi's in Bi₂Se₃ by over half.", "Where the asymmetry is near 1, the signs and Vzz's axis say little."], "caution": "The crystal's structure or ground state is in some doubt; see the notes after the results.", "values": {"sites": {"Sn": {"isomer_shift_mm_per_s": 2.26, "quadrupole_splitting_mm_per_s": -0.25, "Vzz_1e21_V_per_m2": 2.66, "asymmetry": 0.93, "Vzz_axis": "along b (towards a neighbouring Al)"}}}, "structure": {"cell": {"a": 10.233, "b": 6.362, "c": 10.89}, "sites": [["Mg", "2a", 0, 0, 0], ["Mg", "2a", 0, 0, 0.4995], ["Mg", "4c", 0.249, 0, 0.6692], ["Mg", "4c", 0.2531, 0, 0.1675], ["Mg", "4d", 0, 0.2492, 0.2513], ["Mg", "4e", 0.5, 0.2497, 0.7501], ["Mg", "8f", 0.2558, 0.2462, 0.919], ["Al", "2b", 0.5, 0, 0.0038], ["Sn", "2b", 0.5, 0, 0.5024]], "relaxed_in": "r²SCAN", "starting_structure": "a calculated one from the Alexandria database"}, "ground_state": {"method": "r²SCAN", "program": "dft", "energy_above_hull_meV_per_atom": 49, "magnetic_order": "none"}, "notes_on_the_results": {"notes": ["At Sn, a coarser mesh of k-points changes the quadrupole splitting by 0.05 mm/s.", "By Löwdin's projections, Sn's valence shell holds 1.76 s and 3.86 p electrons, of which the p orbital along the axis of Vzz holds 1.08 electrons, and the two across it 1.39 each on average. These counts move charge from anions to cations, so they compare only between sites with like neighbours, and to about 0.03 electron. In our tests such counts followed large changes of a gradient, but not always those of about 10%. In a few test crystals an s electron was worth about +3.6 mm/s of shift, and a p electron −0.4.", "The remaining notes are on the crystal's structure and ground state.", "Another structure of this formula, one from the Materials Project in space group P-6m2, lies 11 meV per atom below the crystal."]}, "run_times": {"this_property": ["r²SCAN single point with electric field gradients, 2 runs (16 atoms): 15 s (256 k-points) and 27 s (600 k-points) on 16 vCPUs (AMD EPYC).", "r²SCAN single point (16 atoms, 648 k-points): 45 s on 16 vCPUs (AMD EPYC).", "Together these used 23 vCPU-minutes."]}}